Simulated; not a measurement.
{"formula": "CuScHfSe4", "space_group": "Imma", "property": "point defect", "of": {"defect": "Sc on Cu's site"}, "method": {"name": "HSE06 supercell at one k-point, with the atoms held where r²SCAN left them after a search in PBEsol, and corrected for its size", "program": "VASP 6.6.1, with our DFT code for the band gap and the permittivities, and pydefect 0.10.1 for the correction", "known_error": "This sort of defect wasn't checked systematically, but donors' levels deeper than 0.1 eV were 0.3 eV from measured ones on average, and anion vacancies' 0.5 eV; those tests had no host whose gap r²SCAN closes."}, "notes": ["Charges from +2 to 0 were calculated, in a supercell of 56 atoms whose images lie 10.9 Å apart. There, at one mean-value k-point, away from Γ, VASP relaxed eleven defect structures with PBEsol, and then, with r²SCAN, the best at each charge that the defect held. A relaxation stops, often at its first step in the second functional, once it is predicted to gain under 4 meV more in the first or 8 meV in the second, and that gain is counted. One that runs out of steps may have up to 50 meV left. The size correction (after Kumagai and Oba) uses a static permittivity of 19 to 32 by axis, from our DFT code's perturbation theory with r²SCAN. That functional gives this crystal next to no gap, so the permittivity is a rough one, from a coarse k-mesh that avoids the points of high symmetry.", "A shallow level's depth isn't the hybrid's own, since the model takes its mass and permittivity from the study in r²SCAN.", "The values leave out spin–orbit coupling.", "The remaining notes are on the crystal's structure and ground state.", "r²SCAN puts Cu's and Ag's filled d levels too high, so such a compound's gap is typically 0.6 to 1.1 eV too narrow, and can close."], "caution": "Some of these results are doubtful; see the notes after them.", "structure": {"cell": {"a": 7.692, "b": 7.707, "c": 10.906}, "sites": [["Cu", "4e", 0, 0.25, 0.6198], ["Sc", "4a", 0, 0, 0], ["Hf", "4c", 0.25, 0.25, 0.25], ["Se", "8h", 0, 0.0066, 0.2494], ["Se", "8i", 0.2443, 0.25, 0.0062]], "relaxed_in": "r²SCAN", "starting_structure": "a calculated one from the Alexandria database"}, "values": {"host_band_gap_eV": 0.59, "stable_charges": [2, 1, 0], "further_charges_may_be_stable": true, "transition_levels": [{"charges": "+2/+1", "above_valence_band_eV": 0.57, "below_conduction_band_eV": 0.02, "kind": "shallow donor"}, {"charges": "+1/0", "above_valence_band_eV": 0.59, "below_conduction_band_eV": 0.0, "kind": "shallow donor"}]}, "ground_state": {"method": "r²SCAN", "program": "our DFT code", "energy_above_hull_meV_per_atom": 0, "magnetic_order": "none"}, "notes_on_the_results": {"notes": ["VASP then ran HSE06 on two of the defect's structures and on the perfect cell, with the atoms held. Those are the states that were stable in r²SCAN or might become so, with any other spin that lay lowest in PBEsol but that neither of the two could hold, and the hybrid hasn't tested any other charge. The valence-band top is the perfect cell's highest level, moved by r²SCAN's step from its k-point to the true top, and the gap of 0.6 eV is HSE06's by our DFT code.", "As the Fermi level rises through the gap, the defect's charge goes from +2 to +1, then 0. (+2/+1) is shallow: no deeper state of its electron was found, and a hydrogen-like model with a calculated band mass of 0.2 free-electron masses binds it by roughly 0.019 eV. (+1/0) is shallow: no deeper state of its electron was found, and a hydrogen-like model with a calculated band mass of 0.2 free-electron masses binds it by under 0.01 eV. No negative state was found to be stable in the gap.", "Counting from the valence-band top, the study from r²SCAN's energies, in the same gap, has (+2/+1) shallow, about 0.019 eV from the conduction-band bottom by a hydrogen-like model; (+1/0) shallow, under 0.01 eV from the conduction-band bottom by a hydrogen-like model.", "At a charge of +2, it has 6 Se at 2.64 to 2.80 Å and 1 Cu at 2.73 Å, where Cu had 4 Se at 2.40 to 2.44 Å (of which 1 Se is now 4.59 Å away), and lies 2.1 Å off the site.", "In HSE06 some of the charge is in a band at a charge of +1, so that state is left out.", "Where Sc has a partly filled d or f shell, its levels are less sure, since its structures and spins come from semilocal functionals, and a hybrid too can misplace such a shell. No run was made at a negative charge, since the search stops where PBEsol shows no level of the defect's own for more electrons, so such a state isn't ruled out.", "These further numbers aren't settled. A state at a charge of +1 isn't counted, since some of the charge is in a band. If it is counted, then by HSE06's own states, at +2 and +1, (+2/+1) lies 0.26 eV inside the conduction band. The energy of so spread an electron depends on the cell. At its one k-point, the perfect crystal's lowest empty level lies 0.56 eV above the conduction-band bottom, and the electron gains up to 0.10 eV by exchange with itself.", "At a charge of +2 it has moved so far that it is really an interstitial beside a vacancy. With so narrow a gap in r²SCAN the bands are far from parabolic, so the band mass is rough, and so is a shallow level's depth. Only the nearest neighbours are listed, so longer bonds may be left out.", "In r²SCAN the crystal's bands meet or nearly do, so its step to the valence-band top is rough."]}, "run_times": {"this_property": ["Our DFT code, r²SCAN single point (14 atoms, 3×3×3 k-mesh): 18 s on 4 vCPUs (Intel Xeon).", "Our DFT code, HSE06 single point, 2 runs (14 atoms, 48 k-points): 1.9 to 3.6 min each on 16 vCPUs (Intel Xeon).", "Our DFT code, HSE06 single point with band energies (14 atoms, 48 k-points, bands at 4 k-points): 4.6 min on 16 vCPUs (Intel Xeon).", "Our DFT code, r²SCAN single point with band energies (14 atoms, 4×4×4 k-mesh, bands at 4 k-points): 27 s on 4 vCPUs (Intel Xeon).", "Our DFT code, r²SCAN DFPT permittivity and Born charges with their ground state (14 atoms, 3×3×3 k-mesh): 7.3 min on 16 vCPUs (Intel Xeon).", "Our DFT code, r²SCAN DFPT Γ-point phonons with their ground state (14 atoms, 3×3×3 k-mesh): 34 min on 16 vCPUs (Intel Xeon).", "pydefect, finite-size charge corrections, 9 runs: 1 to 3 s each on 4 vCPUs, summing to 19 s.", "Its runs, timed or not, include those on the perfect crystal, and the semilocal search for the defect's structures."]}}